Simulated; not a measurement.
{"formula": "CaIrAl5", "space_group": "P4/mmm", "property": "electric field gradients and quadrupole couplings", "method": {"name": "r²SCAN", "program": "dft", "known_error": "These runs use's own PAW data, which differ from the ground state's."}, "notes": ["The gradients are for atoms at rest. Vzz is the tensor's principal value of largest size. A coupling is the size of eQVzz/h, for the isotope's tabulated quadrupole moment Q (Stone, IAEA, INDC(NDS)-0833, 2021). A site's number counts its element's sites in the structure's order.", "Spin–orbit coupling is left out, which can move the gradients at and beside Ir. In our tests it moved some heavy elements' by next to nothing, and Bi's in Bi₂Se₃ by over half."], "caution": "Some of these results are doubtful; see the notes after them.", "structure": {"cell": {"a": 4.307, "c": 6.855}, "sites": [["Ca", "1a", 0, 0, 0], ["Ir", "1b", 0, 0, 0.5], ["Al", "1c", 0.5, 0.5, 0], ["Al", "4i", 0, 0.5, 0.3051]], "relaxed_in": "r²SCAN", "starting_structure": "a calculated one from the Alexandria database"}, "values": {"sites": {"Ca": {"Vzz_1e21_V_per_m2": 0.04, "asymmetry": 0.0, "isotope": "43Ca", "quadrupole_coupling_size_MHz": 0.044, "highest_NQR_line_MHz": 0.01}, "Ir": {"Vzz_1e21_V_per_m2": 4.45, "asymmetry": 0.0, "Vzz_axis": "along c", "isotope": "191Ir", "quadrupole_coupling_size_MHz": 87.7, "highest_NQR_line_MHz": 43.9}, "Al1": {"Vzz_1e21_V_per_m2": 0.42, "asymmetry": 0.0, "isotope": "27Al", "quadrupole_coupling_size_MHz": 1.49, "highest_NQR_line_MHz": 0.448}, "Al2": {"Vzz_1e21_V_per_m2": 4.39, "asymmetry": 0.68, "isotope": "27Al", "quadrupole_coupling_size_MHz": 15.6, "highest_NQR_line_MHz": 4.34}}}, "ground_state": {"method": "r²SCAN", "program": "dft", "energy_above_hull_meV_per_atom": 72, "magnetic_order": "none"}, "notes_on_the_results": {"notes": ["At Ir, a coarser mesh of k-points changes the gradient by 7%.", "By Löwdin's projections in the DFT code, Ir's d orbitals hold 8.21 electrons, and dxy + dx²−y² − (dxz + dyz)/2 − dz² is −0.03, with z along the axis of Vzz. These counts move charge from anions to cations, so they compare only between sites with like neighbours, and to about 0.03 electron. A positive imbalance makes Vzz more positive, but uneven p orbitals, which aren't counted, often outweigh it.", "The gradient at Ir is less sure than the known error says.", "At Ca, Al1 and Al2, a coarser mesh of k-points may change the gradient by up to a quarter, or by 0.04 × 10²¹ V/m² where it is small."]}, "run_times": {"this_property": ["r²SCAN single point with electric field gradients (7 atoms, 3,072 k-points): 58 s on 4 vCPUs (Intel Xeon).", "r²SCAN single point with electric field gradients on a coarser k-mesh as a check (7 atoms, 1,440 k-points): 22 s on 4 vCPUs (Intel Xeon).", "r²SCAN single point (7 atoms, 640 k-points): 7 s on 4 vCPUs (AMD EPYC).", "Together these used 5.8 vCPU-minutes."]}}